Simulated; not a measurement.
{"formula": "CaMgSnF6", "space_group": "P312", "property": "effective masses", "method": {"name": "r²SCAN without spin–orbit coupling or phonons, as the bare bands' conductivity masses, averaged over each edge's carriers at 300 K", "program": "The DFT code and BoltzTraP2 26.3.1", "known_error": "In our tests against HSE06 with spin–orbit coupling, r²SCAN's mean masses were 8% off for the electrons of 12 semiconductors and 13% off for the holes of nine, which were mostly too light."}, "notes": ["A carrier's mass is the harmonic mean over directions.", "The distance to the next band is the least at one k-point, among the states within 0.1 eV of the edge.", "Spin–orbit coupling on its heavy atoms can change the masses markedly.", "Coordinates of k are in the reciprocal axes of the conventional cell.", "The remaining notes are on the crystal's structure and ground state.", "The gap of a halide in r²SCAN is typically 25 to 35% too narrow, by our tests."], "values": {"electron_mass_mₑ": 0.86, "electron_masses_by_direction_mₑ": {"in the ab plane": 0.97, "along c": 0.7}, "electron_density_of_states_mass_mₑ": 0.85, "effective_density_of_conduction_states_at_300_K_per_cm3": 2e+19, "conduction_bottom_at": "A", "distance_to_the_next_conduction_band_eV": 1.43, "hole_mass_mₑ": 1.9, "hole_masses_by_direction_mₑ": {"in the ab plane": 2.1, "along c": 1.7}, "hole_density_of_states_mass_mₑ": 3.1, "effective_density_of_valence_states_at_300_K_per_cm3": 1.4e+20, "valence_top_at": "near k = (0.66, −0.33, 0.18)", "distance_to_the_next_valence_band_eV": 2.58}, "structure": {"cell": {"a": 5.619, "c": 4.939}, "sites": [["Ca", "1a", 0, 0, 0], ["Mg", "1c", "1/3", "2/3", 0], ["Sn", "1f", "2/3", "1/3", 0.5], ["F", "6l", 0.0376, 0.3654, 0.2215]], "relaxed_in": "r²SCAN", "starting_structure": "a calculated one from the Alexandria database"}, "ground_state": {"method": "r²SCAN", "program": "dft", "energy_above_hull_meV_per_atom": 123, "magnetic_order": "none"}, "run_times": {"this_property": ["r²SCAN single point with band energies, 3 runs (9 atoms, 80 k-points): from 3 s (bands at 1 k-point) to 8 s (bands at 42 k-points) on 4 vCPUs (AMD EPYC), summing to 19 s.", "r²SCAN single point with band energies, 3 runs (9 atoms, 80 k-points): from 5 s (bands at 239 k-points) to 8 s (bands at 320 k-points) on 16 vCPUs (AMD EPYC), summing to 21 s.", "BoltzTraP2, band interpolation and Boltzmann transport (9 atoms, 2 bands, 319 irreducible k-points): 7 s on 4 vCPUs (AMD EPYC).", "Together these used 7.3 vCPU-minutes."]}}